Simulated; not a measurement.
{"formula": "SrCa5S6", "space_group": "C2/m", "property": "point defect", "of": {"defect": "Co on Ca's site", "site": ["Ca", "4h", 0, 0.1664, 0.5]}, "method": {"name": "r²SCAN supercell at one k-point, searched from several starting structures in PBEsol, corrected for its size, and set against HSE06's band edges", "program": "VASP 6.6.1, with our DFT code for the band edges and the permittivity, and pydefect 0.10.1 for the correction", "known_error": "Twenty-nine levels of Ti to Cu, nearly all in tetrahedral semiconductors, were 0.2 eV from measured ones on average, but both in gaps of over 3.5 eV were 0.8 too high; formation energies were 0.5 eV off for Schottky and Frenkel pairs, nearly all in halides, and a like calculation of neutral oxygen vacancies was 0.8 eV off."}, "notes": ["Charges from +3 to −3 were calculated, in a supercell of 48 atoms whose images lie 10.8 Å apart. There, at one mean-value k-point, away from Γ, VASP relaxed 41 defect structures with PBEsol, and then, with r²SCAN, the best at each charge that the defect held. A relaxation stops, often at its first step in the second functional, once it is predicted to gain under 4 meV more in the first or 8 meV in the second, and that gain is counted. One that runs out of steps may have up to 50 meV left. The size correction (after Kumagai and Oba) uses a static permittivity of 11.0. Of three sites it is on the one that is lowest at a charge of +1, by 0.02 and 0.08 eV in PBEsol. Its other charges were started only there, and on another site its levels may differ.", "The remaining notes are on the crystal's structure and ground state.", "The gap in r²SCAN is typically 20 to 30% too narrow, by our tests."], "caution": "Some of these results are doubtful; see the notes after them.", "values": {"host_band_gap_eV": 3.42, "stable_charges": [2, 1, 0, -1], "transition_levels": [{"charges": "+2/+1", "above_valence_band_eV": 0.12, "below_conduction_band_eV": 3.3}, {"charges": "+1/0", "above_valence_band_eV": 0.37, "below_conduction_band_eV": 3.05}, {"charges": "0/-1", "above_valence_band_eV": 2.14, "below_conduction_band_eV": 1.29}], "formation_energy_with_fermi_level_at_valence_band_top_eV": {"+2": 0.86, "+1": 0.99, "0": 1.35, "-1": 3.49}, "formation_energy_with_fermi_level_in_mid_gap_eV": 1.35, "growth_for_these_energies": {"favours_the_defect": "most", "chemical_potentials_from_elements_at_0_K_eV": {"Co": 0.0, "Ca": -3.9}, "in_equilibrium_with": ["the phases into which the crystal would decompose, in its place", "solid CaS from the Materials Project", "solid CoS from our own calculations"]}, "unpaired_electrons": {"+2": 1, "+1": null, "0": 3, "-1": 2}, "capture_of_a_carrier": {"charge_before": -1, "captures": "hole", "zero_phonon_line_eV": 2.14, "relaxation_energy_eV": 0.69, "mean_phonon_energy_meV": 24, "huang_rhys_factor": 28.7, "classical_barrier_to_nonradiative_capture_eV": 0.75, "emission_peak_if_radiative_eV": 1.44, "emission_width_at_300_K_eV": 0.46}}, "structure": {"cell": {"a": 7.053, "b": 12.215, "c": 7.05, "beta": 109.49}, "sites": [["Sr", "2a", 0, 0, 0], ["Ca", "2d", 0, 0.5, 0.5], ["Ca", "4g", 0, 0.3331, 0], ["Ca", "4h", 0, 0.1664, 0.5], ["S", "4i", 0.2561, 0, 0.7447], ["S", "8j", 0.2446, 0.3294, 0.746]], "relaxed_in": "r²SCAN", "starting_structure": "a calculated one from the Alexandria database"}, "ground_state": {"method": "r²SCAN", "program": "our DFT code", "energy_above_hull_meV_per_atom": 10, "magnetic_order": "none"}, "notes_on_the_results": {"notes": ["Aligned by the mean electrostatic potential, HSE06's valence-band top lies 0.40 eV below r²SCAN's, and its conduction-band bottom 0.20 eV above r²SCAN's, whose gap is 2.82 eV with the supercell's settings. Unless it is said below, a deep level stays put while those edges move, so its depth changes by that edge's shift.", "At a charge of +1, with two unpaired electrons and 87% of the atoms' spin on one Co, it has 5 S at 2.45 to 2.52 Å, where Ca had 6 S at 2.82 to 2.89 Å (of which 1 S is now 3.27 Å away), and lies 0.3 Å off the site. At a charge of 0, with three unpaired electrons and 92% of the atoms' spin on one Co, it has 4 S at 2.41 to 2.69 Å, where Ca had 6 S at 2.82 to 2.89 Å (of which 2 S are now 3.26 Å away), and lies 0.5 Å off the site. At a charge of +2, with one unpaired electron and 81% of the atoms' spin on one Co, it has 6 S at 2.43 to 2.49 Å, where Ca had 6 S at 2.82 to 2.89 Å. At a charge of −1, with two unpaired electrons and 97% of the atoms' spin on one Co, it has 3 S at 2.32 Å, where Ca had 6 S at 2.82 to 2.89 Å (of which 3 S are now 3.76 to 3.81 Å away), and lies 1.2 Å off the site.", "These energies put the crystal 10 meV per atom above its competing phases of other formulas, which is within the functional's error, so it is taken as level with them, which narrows the chemical potentials' range or fixes them.", "At a charge of −1 the defect can capture a hole from the valence-band top, which frees 2.14 eV. The atoms then move, by 7.0 amu^½ Å in mass-weighted distance, and give 0.69 eV to phonons, so the emission peaks at 1.44 eV. Of that relaxation, 0.23 eV is the correction for the cell's size, mostly for the ions' polarisation beyond it. The motion and its forces are only those within the cell. By the forces that set off that motion, the phonons' mean energy is 24 meV, and so the Huang–Rhys factor is 29. That makes the band 0.30 eV wide at half its height in the cold, and 0.46 eV at 300 K. The two states' parabolas cross 0.75 eV up, which is the classical barrier to capture without light. Any error in HSE06's gap passes into these energies. Stiff modes rule the phonons' mean energy, so the Huang–Rhys factor is a lower bound. This isn't the light of a transition within Co's own d or f shells, which wasn't calculated. In our tests in GaN, this method's emission peaks were 0.15 to 0.9 eV too low.", "Where Co has a partly filled d or f shell, its levels are less sure, since r²SCAN misplaces such a shell. The spin isn't settled, since with four unpaired electrons the charge of +1 lies only about 0.03 eV higher than with two. That near the valence-band top, and at so high a charge, (+2/+1) may not lie in the gap at all, given the error of the correction for the cell's size.", "These numbers aren't settled, and are only for information. With the Fermi level at the valence-band top, the formation energy came out at 1.49 eV at a charge of +3.", "With the Fermi level at the valence-band top, the formation energy is 12.49 eV at a charge of −3. By these runs that charge is never stable, and in a larger cell the defect may not keep it.", "The level (+2/+1) lies inside r²SCAN's own valence band, and would leave the gap if it moved with that edge to HSE06's. The level (+1/0) lies inside r²SCAN's own valence band, and would leave the gap if it moved with that edge to HSE06's. Only the nearest neighbours are listed, so longer bonds may be left out. HSE06 often makes so wide a gap too narrow, by a few tenths of an eV or, in the widest, by over 2 eV, so levels may lie further from one edge or both than is given, and one just inside the true gap may be missed. The edges' error also passes into the formation energies of charged states, and of those with a shallow or localised carrier."]}, "run_times": {"this_property": ["Our DFT code, r²SCAN single point (12 atoms, 36 k-points): 7 s on 4 vCPUs (AMD EPYC).", "Our DFT code, HSE06 single point with band energies (12 atoms, 36 k-points, bands at 1 k-point): 30 s on 16 vCPUs (AMD EPYC).", "Our DFT code, r²SCAN single point with band energies (12 atoms, 4×4×4 k-mesh, bands at 4 k-points): 8 s on 4 vCPUs (AMD EPYC).", "Our DFT code, r²SCAN DFPT Γ-point phonons, permittivity and Born charges with their ground state (12 atoms, 36 k-points, further k-points of its own for the field's response): 26 s on 16 vCPUs (AMD EPYC).", "pydefect, finite-size charge corrections, 48 runs: 2 to 4 s each on 4 vCPUs, summing to 1.9 min.", "Its runs, timed or not, include those on the perfect crystal, and any on an element, but not those behind its hull of competing phases."]}}